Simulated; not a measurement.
{"formula": "K3Pt2O4", "space_group": "Cmcm", "property": "relaxed structure and formation energy", "method": {"name": "r²SCAN", "program": "dft", "known_error": "On oxides and halides in our tests, it missed measured formation enthalpies by 0.07 eV per atom and volumes by 1% on average. Its competing phases and elements may have used any of our builds. Put on one zero, their energies agreed within 0.13 meV per atom in nine of ten, but about one magnetic run in fifty ended in another state."}, "notes": ["A learned potential took the relaxation's first steps, and DFT finished it. No distortion of lower symmetry was looked for, except any that an order of spins or orbitals brings, so the crystal may be unstable against one.", "The values with spin–orbit coupling rest on a further run, with no atom moved and the spins started along c. All the others leave it out.", "The hull is built from a list of measured and predicted phases of these elements, in the same method. Most of those were relaxed by a learned potential and then loosely by DFT, which in a few left the potential's cell as it was.", "In our tests the cohesive energies of 22 transition metals missed by 0.4 eV per atom on average, and a compound carries its elements' errors in proportion.", "A label such as K1 counts that element's sites, in the structure's order.", "The formation energy is relative to bcc K, fcc Pt and O₂ molecules.", "Our list of phases has no other structure of this formula, so none was compared.", "Its two gaps alone don't show whether spin–orbit coupling has inverted the bands.", "r²SCAN can choose the wrong magnetic order, or give one to a crystal that really has none."], "caution": "Some of these results are doubtful; see the notes after them.", "structure": {"cell": {"a": 6.06, "b": 9.278, "c": 11.522}, "sites": [["K", "4c", 0, 0.2825, 0.25], ["K", "8f", 0, 0.354, 0.5666], ["Pt", "4a", 0, 0, 0], ["Pt", "4c", 0, 0.9163, 0.25], ["O", "16h", 0.2094, 0.0878, 0.6139]], "relaxed_in": "r²SCAN", "before_relaxation": {"source": "a measured one from the Crystallography Open Database", "space_group": "Cmcm", "cell": {"a": 6.15, "b": 9.26, "c": 11.51}, "sites": [["K", "4c", 0, 0.2911, 0.25], ["K", "8f", 0, 0.3543, 0.5671], ["Pt", "4a", 0, 0, 0], ["Pt", "4c", 0, 0.9208, 0.25], ["O", "16h", 0.2112, 0.0813, 0.6188]]}}, "values": {"formation_energy_eV_per_atom": -1.209, "energy_above_hull_meV_per_atom": 0, "cohesive_energy_eV_per_atom": 4.02, "band_gap_eV": 0.06, "gap_is_direct": true, "least_direct_gap_eV": 0.06, "density_g_per_cm3": 5.86, "volume_Å3_per_atom": 17.99, "magnetic_order": "ferromagnetic", "kind_of_order_is_decided_in_this_method": false, "net_moment_μB_per_formula_unit": 1.0, "formation_energy_with_spin_orbit_eV_per_atom": -1.217, "band_gap_with_spin_orbit_eV": 0.26, "dimensions_of_bonding": 3, "is_polar": false, "nearest_neighbours_Å": {"Pt–O": 2.0, "K–O": 2.65}, "neighbours": {"K1": "4 O at 2.65 Å [KO₄, all to one side, with angles of 73, 83 and 126°]", "K2": "6 O (2 at 2.78, 2 at 2.83 and 2 at 2.85 Å)", "Pt1": "4 O at 2.00 Å [PtO₄ square, angles 79 to 101°]", "Pt2": "4 O at 2.02 Å [PtO₄ square, angles 78 to 102°]", "O": "2 Pt at 2.00 and 2.02 Å (96° apart) and 4 K at 2.65 to 2.85 Å"}, "shortest_distances_of_other_pairs_Å": {"Pt–Pt": 2.98, "K–K": 3.11, "K–Pt": 3.27}, "lowest_mixture_of_other_formulas": [{"formula": "K2PtO3", "space_group": "P6_3/mcm", "share_of_atoms": 0.667, "formation_energy_eV_per_atom": -1.233, "structure_is_by_analogy": true}, {"formula": "K2PtO2", "space_group": "Immm", "share_of_atoms": 0.278, "formation_energy_eV_per_atom": -1.211, "structure_is_by_analogy": true}, {"formula": "Pt", "share_of_atoms": 0.056}], "energy_above_that_mixture_meV_per_atom": -51}, "measured": ["Measured at an unlisted temperature: a = 6.150 Å, b = 9.260 Å and c = 11.510 Å (Zentgraf et al., Zeitschrift für anorganische und allgemeine Chemie 462, 92, 1980; COD 1528247). The relaxed volume is 1.2% smaller. In the measured cell, the relaxed fractional coordinates put every atom within 0.09 Å of its measured place.", "Measured: volume 18.21 Å³/atom (diffraction)."], "notes_on_the_results": {"notes": ["Another state ties with parallel spins, which are shown by convention.", "Through its 4 O, each Pt shares edges with 2 Pt. That count leaves out K.", "The relaxed crystal is itself among the listed phases, one from the Materials Project, and the Materials Project or the COD lists a sample in its space group.", "The magnetic order is undecided, since the lowest states are too close to rank with confidence.", "The band gap is direct, at Γ. Both edges of the gap belong to the minority spin.", "In r²SCAN, a gap as narrow as this crystal's is often half the real one, or less."]}, "run_times": {"relaxation_and_ground_state": ["r²SCAN single point (18 atoms, 30 k-points, spin-polarised): 16 s on 4 vCPUs (AMD EPYC).", "r²SCAN single point, 16 runs: from 9 s (18 atoms, 180 k-points, light settings) to 71 s (36 atoms, 96 k-points, spin-polarised, light settings) on 16 vCPUs (AMD EPYC), summing to 8.5 min.", "r²SCAN relaxation, 2 runs (18 atoms, spin-polarised): 27 s (144 k-points, 7 steps) and 49 s (288 k-points, 5 steps) on 16 vCPUs (AMD EPYC).", "r²SCAN single point with band energies, 3 runs (18 atoms, spin-polarised): from 19 s (108 k-points, bands at 14 k-points) to 42 s (288 k-points, bands at 146 k-points) on 16 vCPUs (AMD EPYC), summing to 83 s.", "r²SCAN+SOC single point with band energies, 2 runs (18 atoms, 108 k-points): 2.8 min (bands at 14 k-points) and 9.1 min (with a search for the band edges over many further k-points) on 16 vCPUs (AMD EPYC).", "Together these used 6.2 vCPU-hours."]}}